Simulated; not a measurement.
{"formula": "Ba2CaF8", "space_group": "Cm", "property": "relaxed structure and formation energy", "method": {"name": "r²SCAN", "program": "dft", "known_error": "On oxides and halides in our tests, it missed measured formation enthalpies by 0.07 eV per atom and volumes by 1% on average. Its competing phases and elements may have used any of our builds. Put on one zero, their energies agreed within 0.13 meV per atom in nine of ten, but about one magnetic run in fifty ended in another state."}, "notes": ["The hull is built from a list of measured and predicted phases of these elements, in the same method. Most of those were relaxed by a learned potential and then loosely by DFT, which in a few left the potential's cell as it was.", "A label such as F1 counts that element's sites, in the structure's order.", "The formation energy is relative to bcc Ba, fcc Ca and F₂ molecules.", "Our list of phases has no other structure of this formula, so none was compared.", "Where the moments lie on non-metals, the gap in r²SCAN can be far narrower than a hybrid functional's.", "r²SCAN can choose the wrong magnetic order, or give one to a crystal that really has none."], "caution": "Some of these results are doubtful; see the notes after them.", "structure": {"cell": {"a": 6.975, "b": 13.117, "c": 4.32, "beta": 121.5}, "sites": [["Ba", "4b", 0, 0.1659, 0], ["Ca", "2a", 0.449, 0, 0.8717], ["F", "2a", 0.2687, 0, 0.2197], ["F", "2a", 0.7816, 0, 0.9112], ["F", "4b", 0.012, 0.3215, 0.4846], ["F", "4b", 0.1953, 0.3589, 0.2685], ["F", "4b", 0.2399, 0.1449, 0.7045]], "relaxed_in": "r²SCAN", "before_relaxation": {"source": "a calculated one from the Alexandria database", "space_group": "Cm", "cell": {"a": 7.113, "b": 13.294, "c": 4.396, "beta": 121.91}, "sites": [["Ba", "4b", 0, 0.1664, 0], ["Ca", "2a", 0.4458, 0, 0.8711], ["F", "2a", 0.2664, 0, 0.2156], ["F", "2a", 0.7836, 0, 0.936], ["F", "4b", 0.0063, 0.319, 0.4885], ["F", "4b", 0.1927, 0.3615, 0.2725], ["F", "4b", 0.2361, 0.1433, 0.7024]]}}, "values": {"formation_energy_eV_per_atom": -3.398, "energy_above_hull_meV_per_atom": 51, "cohesive_energy_eV_per_atom": 4.6, "band_gap_eV": 1.29, "gap_is_direct": false, "least_direct_gap_eV": 1.34, "density_g_per_cm3": 4.6, "volume_Å3_per_atom": 15.32, "magnetic_order": "ferromagnetic", "kind_of_order_is_decided_in_this_method": false, "net_moment_μB_per_formula_unit": 2.0, "dimensions_of_bonding": 3, "is_polar": true, "nearest_neighbours_Å": {"F–F": 2.0, "Ca–F": 2.24, "Ba–F": 2.57}, "neighbours": {"Ba": "12 F at 2.57 to 3.06 Å [distorted BaF₁₂ anticuboctahedron]", "Ca": "9 F (7 at 2.24 to 2.50 and 2 at 3.04 Å) [2 more F at 3.39 Å]", "F1": "2 Ca at 2.41 Å (127° apart) and 2 Ba at 2.70 Å", "F2": "1 Ca at 2.24 Å and 2 Ba at 2.57 Å", "F3": "1 F at 2.00 Å, 4 Ba at 2.89 to 3.06 Å and 1 Ca at 3.04 Å", "F4": "1 F at 2.00 Å, 1 Ca at 2.50 Å and 3 Ba (1 at 2.76, 1 at 2.82 and 1 at 2.92 Å)", "F5": "1 Ca at 2.27 Å and 3 Ba (1 at 2.60, 1 at 2.61 and 1 at 2.94 Å)"}, "lowest_mixture_of_other_formulas": [{"formula": "BaF2", "space_group": "Fm-3m", "share_of_atoms": 0.545, "formation_energy_eV_per_atom": -4.183, "structure_is_from": "the Materials Project"}, {"formula": "CaF2", "space_group": "Fm-3m", "share_of_atoms": 0.273, "formation_energy_eV_per_atom": -4.245, "structure_is_from": "the Materials Project"}, {"formula": "F2", "space_group": "C2/c", "share_of_atoms": 0.182, "formation_energy_eV_per_atom": -0.048, "structure_is_from": "the Materials Project"}], "energy_above_that_mixture_meV_per_atom": 51}, "notes_on_the_results": {"notes": ["DFT reaches this structure both by itself and after a learned potential has taken the relaxation's first steps. No distortion of lower symmetry was looked for, except any that an order of spins or orbitals brings, so the crystal may be unstable against one.", "The lowest orders that were compared lie within 1 meV per magnetic atom of each other, so in this method the crystal would order only below about 10 K, if at all, unless other pairs of spins couple more strongly.", "Through its 12 F, Ba shares faces with 6 Ba and 3 Ca, edges with 1 Ba and 1 Ca, and corners with 2 Ba and 2 Ca. Through its 9 F, Ca shares faces with 6 Ba, edges with 2 Ba, and corners with 4 Ba and 2 Ca.", "The magnetic order is undecided, since the lowest states are too close to rank with confidence.", "The band gap is indirect, from Γ to the zone-boundary point k = (1, 0, −0.5). Both edges of the gap belong to the minority spin. The least direct gap within one spin lies at a point near k = (0.42, 0, −0.2). Here k is in the reciprocal axes of the conventional cell."]}, "run_times": {"relaxation_and_ground_state": ["The learned potential PET-MAD, first guess at the structure, which DFT may not use (11 atoms): 10 s on 4 vCPUs (AMD EPYC).", "r²SCAN single point, 13 runs: from 9 s (11 atoms, 45 k-points, light settings) to 20 s (22 atoms, 3×3×3 k-mesh, spin-polarised, light settings) on 4 vCPUs (AMD EPYC), summing to 3.3 min.", "r²SCAN single point, 2 runs (spin-polarised): 15 s (11 atoms, 240 k-points) and 22 s (22 atoms, 120 k-points) on 16 vCPUs (AMD EPYC).", "r²SCAN relaxation, 2 runs (11 atoms, spin-polarised): 11 s (45 k-points, 7 steps) and 19 s (112 k-points, 9 steps) on 16 vCPUs (AMD EPYC).", "r²SCAN single point, 10 runs (spin-polarised, light settings): from 22 s (11 atoms, 45 k-points) to 47 s (22 atoms, 20 k-points) on 4 vCPUs (AMD EPYC), summing to 5.4 min.", "r²SCAN single point with band energies, 2 runs (11 atoms, 240 k-points, spin-polarised): 19 s (bands at 41 k-points) and 28 s (bands at 105 k-points) on 16 vCPUs (AMD EPYC).", "Together these used 66 vCPU-minutes."]}}